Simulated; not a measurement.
{"formula": "Ca2LaCBi", "space_group": "P4/mmm", "property": "optical response and colour of a metal", "method": {"name": "r²SCAN+rVV10", "program": "dft", "known_error": "In our tests on 21 metals, its reflectance near 633 nm missed the measured one by 4 percentage points in the median, but by 19 to 28 in copper, TiN and AuAl₂, and in an earlier test by 38 in VN."}, "notes": ["The spectrum is that of independent particles, without local fields or spin–orbit coupling. The free electrons' damping isn't calculated, but taken as 0.1 eV. The transitions between bands are smeared by 0.1 eV, and their lifetimes, which would smooth peaks and dips, are left out.", "A reflectance is a flat surface's at normal incidence, and the colour is that of its mirror reflection in daylight. They and ε are means over polarisations. The film is free-standing and has that mean ε, and the sunlight is AM1.5G. The sphere is far smaller than the wavelength, and a value for a range is a mean over photon energy.", "r²SCAN+rVV10 misplaces the f levels of La, so the transitions from or to them are unreliable.", "The lowest plasmon is taken as the first energy at which ε₁ rises through zero with an ε₂ under 2, or under 5 if that zero is sharp. The strongest peak of energy loss can lie far higher. Over 8 eV ε₁ often grazes zero, so the plasmon can be many eV wide, and another zero could have counted. Its energy hasn't been tested against measurement."], "values": {"unscreened_plasma_energy_of_free_electrons_eV": 2.56, "least_unscreened_plasma_energy_over_polarisations_eV": 2.23, "polarisation_of_plasmon_and_onset": "along c", "lowest_plasmon_eV": 13.13, "interband_onset_eV": null, "reflectance_percent": {"450 nm": 39, "550 nm": 37, "633 nm": 34, "650 nm": 34}, "permittivity_at_633_nm": {"ε1": 10, "ε2": 7.4}, "interband_ε2": {"0.5 eV": 2.3, "0.75 eV": 4.9, "1 eV": 7.3, "1.25 eV": 7.3, "1.5 eV": 6.3, "2 eV": 7.6, "3 eV": 13, "5 eV": 6.3}, "colour_CIELAB": {"L*": 67, "a*": -1, "b*": -3, "C*": 3}, "sunlight_absorbed_by_an_opaque_piece_percent": 65, "daylight_through_a_10_nm_film_percent": 40, "width_of_hyperbolic_range_eV": 0.0, "absorption_of_a_small_sphere_in_water_um2_per_um3": {"400 to 700 nm": 9.1, "700 to 1350 nm": 5.2}, "mean_interband_ε2_from_800_to_2500_nm": 5.9}, "structure": {"cell": {"a": 5.049, "c": 5.109}, "sites": [["Ca", "2e", 0, 0.5, 0.5], ["La", "1a", 0, 0, 0], ["C", "1b", 0, 0, 0.5], ["Bi", "1c", 0.5, 0.5, 0]], "relaxed_in": "r²SCAN+rVV10", "starting_structure": "a calculated one from the Alexandria database"}, "ground_state": {"method": "r²SCAN+rVV10", "program": "dft", "energy_above_hull_meV_per_atom": 30, "magnetic_order": "none"}, "notes_on_the_results": {"notes": ["The free electrons' plasma energy is 2.56 eV (2.2 across c and 3.1 along c). The plasmon is given for light polarised along c, where the crystal conducts best. That polarisation's ε₁ first rises through zero at 0.78 eV, but with an ε₂ of 12 that is too damped to count as a plasmon. The lowest zero that is sharp, or has little loss, is the plasmon at 13.13 eV.", "Up to 8 eV, the mean ε₂ of the transitions between bands has a local peak of 15 at 3.3 eV. For light polarised along c, the ε₂ of the transitions between bands is already over 1 at 0.3 eV, the lowest energy that is looked at, so no onset is given. A clear window, in which it stays under 1 just above the plasmon, is looked for only where the plasmon lies under 5 eV.", "At 633 nm, depending on the polarisation, it reflects 32% across c and 39% along c, a contrast of 7 points.", "Between 0.5 and 5 eV, a small sphere of it in water absorbs with its most prominent peak at 0.57 eV, where its cross-section for each volume is 11 μm² per μm³ and ε is −2.9 + 4.0i for the polarisation that absorbs most. By 5 eV that cross-section has risen further, to 85. The sphere's plasmon needs ε₁ near −3.5 and a small ε₂.", "From 3.12 eV to 3.68 eV, ε₁ is negative for one polarisation and positive for another, and that is the widest of several such stretches. But to count as hyperbolic it has to be larger in size than ε₂ in both, and no such range is 0.05 eV wide. Within that stretch it comes nearest at 3.28 eV, where ε is 8.3 + 16i across c and −2.1 + 13i along c."]}, "run_times": {"this_property": ["r²SCAN+rVV10 single point with independent-particle optics (5 atoms, 432 k-points, 85 bands, k·p interpolation between the k-points): 40 s on 4 vCPUs (AMD EPYC)."]}}